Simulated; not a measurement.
{"formula": "CeOS", "space_group": "P4/nmm", "property": "effective masses", "method": {"name": "r²SCAN without spin–orbit coupling or phonons, as the bare bands' conductivity masses, averaged over each edge's carriers at 300 K", "program": "The DFT code and BoltzTraP2 26.3.1"}, "notes": ["A carrier's mass is the harmonic mean over directions.", "The distance to the next band is the least at one k-point, among the states within 0.1 eV of the edge."], "caution": "Some of these results are doubtful; see the notes after them.", "values": {"electron_mass_mₑ": 7.5, "electron_masses_by_direction_mₑ": {"in the ab plane": 5.6, "along c": 22}, "electron_density_of_states_mass_mₑ": 9.3, "effective_density_of_conduction_states_at_300_K_per_cm3": 7.1e+20, "conduction_bottom_at": "Z", "distance_to_the_next_conduction_band_eV": 0.04, "hole_mass_mₑ": 0.54, "hole_masses_by_direction_mₑ": {"in the ab plane": 0.48, "along c": 0.73}, "hole_density_of_states_mass_mₑ": 0.86, "effective_density_of_valence_states_at_300_K_per_cm3": 2e+19, "valence_top_at": "Γ", "distance_to_the_next_valence_band_eV": 0.0}, "structure": {"origin_choice": 2, "cell": {"a": 3.878, "c": 6.666}, "sites": [["Ce", "2c", 0.25, 0.25, 0.1943], ["O", "2a", 0.75, 0.25, 0], ["S", "2c", 0.25, 0.25, 0.6348]], "relaxed_in": "r²SCAN", "starting_structure": "a calculated one from the Alexandria database"}, "ground_state": {"method": "r²SCAN", "program": "dft", "energy_above_hull_meV_per_atom": 0, "magnetic_order": "none"}, "notes_on_the_results": {"notes": ["The conduction band comes within 0.02 eV of its bottom at Γ too.", "Two bands meet at the valence top, to within 5 meV.", "The gap of these bands, 0.36 eV, is well under HSE06's with spin–orbit coupling, 0.85, so their edges may be other states than the real ones, or have other shapes.", "The conduction band may be cerium's 4f, which r²SCAN misplaces.", "The remaining notes are on the crystal's structure and ground state.", "In r²SCAN, a gap as narrow as this crystal's is often half the real one, or less."], "on_the_method": {"known_error": "We have no test on bands as narrow as its electrons', whose masses depend strongly on the functional, and whose real carriers often hop as small polarons."}}, "run_times": {"this_property": ["r²SCAN single point with band energies, 6 runs (6 atoms, 216 k-points): from 8 s (bands at 84 k-points) to 19 s (bands at 320 k-points) on 4 vCPUs (Intel Xeon), summing to 84 s.", "BoltzTraP2, band interpolation and Boltzmann transport (6 atoms, 13 bands, 417 irreducible k-points): 33 s on 4 vCPUs (AMD EPYC).", "Together these used 7.8 vCPU-minutes."]}}